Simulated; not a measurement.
{"formula": "Ta2NiTe5", "space_group": "Cmcm", "property": "electric field gradients and quadrupole couplings", "method": {"name": "r²SCAN+rVV10", "program": "our DFT code", "known_error": "In our tests on 74 crystals, 83 quadrupole couplings of various elements lay typically 10% from the measured ones, and within 25% four times in five, though small ones can be far off."}, "notes": ["The gradients are for atoms at rest. Vzz is the tensor's principal value of largest size. A coupling is the size of eQVzz/h, for the isotope's tabulated quadrupole moment Q (Stone, IAEA, INDC(NDS)-0833, 2021). A site's number counts its element's sites in the structure's order.", "Spin–orbit coupling is left out, which can move the gradients at and beside Ta and Te. In our tests it moved some heavy elements' by next to nothing, and Bi's in Bi₂Se₃ by over half.", "The gradient at Ni is less sure than the known error says. In our repeats of gradients over 0.3 × 10²¹ V/m² that passed our other checks, our DFT code's and VASP's sizes differed by over a quarter at 17 of 48 sites of Ni and 12 of 44 of Ir, against 4% of all others."], "caution": "Some of these results are doubtful; see the notes after them.", "values": {"sites": {"Ni": {"Vzz_1e21_V_per_m2": -3.04, "asymmetry": 0.41, "Vzz_axis": "along a", "isotope": "61Ni", "quadrupole_coupling_size_MHz": 11.9, "highest_NQR_line_MHz": 6.12}, "Ta": {"Vzz_1e21_V_per_m2": -10.2, "asymmetry": 0.12, "isotope": "181Ta", "quadrupole_coupling_size_MHz": 778, "highest_NQR_line_MHz": 167}, "Te1": {"Vzz_1e21_V_per_m2": 16.0, "asymmetry": 0.37}, "Te2": {"Vzz_1e21_V_per_m2": 19.9, "asymmetry": 0.97}, "Te3": {"Vzz_1e21_V_per_m2": -14.9, "asymmetry": 0.96}}}, "structure": {"cell": {"a": 3.645, "b": 14.147, "c": 16.678}, "sites": [["Ni", "4c", 0, 0.2069, 0.25], ["Ta", "8f", 0, 0.2776, 0.6145], ["Te", "4c", 0, 0.8308, 0.25], ["Te", "8f", 0, 0.0815, 0.1436], ["Te", "8f", 0, 0.3531, 0.0465]], "relaxed_in": "r²SCAN+rVV10", "starting_structure": "a guess, made by putting other elements into another crystal's structure, and relaxing or resizing it with learned potentials"}, "ground_state": {"method": "r²SCAN+rVV10", "program": "our DFT code", "energy_above_hull_meV_per_atom": 0, "magnetic_order": "none"}, "notes_on_the_results": {"notes": ["By Löwdin's projections, Ni's d orbitals hold 8.90 electrons, and dxy + dx²−y² − (dxz + dyz)/2 − dz² is −0.11, with z along the axis of Vzz. These counts move charge from anions to cations, so they compare only between sites with like neighbours, and to about 0.03 electron. A positive imbalance makes Vzz more positive, but uneven p orbitals, which aren't counted, often outweigh it.", "At Ta, Te1, Te2 and Te3, a coarser mesh of k-points may change the gradient by up to a quarter, or by 0.04 × 10²¹ V/m² where it is small.", "Where the asymmetry is near 1, Vzz's sign and axis say little."]}, "run_times": {"this_property": ["Our DFT code, r²SCAN+rVV10 single point with electric field gradients, 2 runs (16 atoms): 30 s (324 k-points) and 45 s (432 k-points) on 16 vCPUs (AMD EPYC).", "Our DFT code, r²SCAN+rVV10 single point (16 atoms, 324 k-points): 68 s on 16 vCPUs (Intel Xeon).", "Together these used 38 vCPU-minutes."]}}